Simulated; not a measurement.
{"formula": "Y2GeSe4", "space_group": "Fd-3m", "property": "refractive index and optical absorption", "method": {"name": "r²SCAN+rVV10 by independent particles, moved to HSE06's gap, without excitons, local fields, phonons or spin–orbit coupling", "program": "dft", "known_error": "In our tests on 54 crystals with direct gaps over 1.2 eV, it missed the refractive index measured below the gap by 3% on average, while Abbe numbers were about a quarter too high, and absorption near the edge was often only half the measured."}, "notes": ["The onsets share the error of HSE06's gap. In our tests on 150 semiconductors to which it gave 1 to 4 eV, HSE06 missed the measured gap by 0.3 eV on average, and was up to about 1 eV too narrow in ionic ones.", "Coordinates of k are in the reciprocal axes of the conventional cell.", "The remaining notes are on the crystal's structure and ground state.", "The gap in r²SCAN+rVV10 is typically 20 to 30% too narrow, by our tests."], "caution": "Some of these results are doubtful; see the notes after them.", "structure": {"origin_choice": 2, "cell": {"a": 11.721}, "sites": [["Y", "16c", 0, 0, 0], ["Ge", "8b", 0.375, 0.375, 0.375], ["Se", "32e", 0.2434, 0.2434, 0.2434]], "relaxed_in": "r²SCAN+rVV10", "starting_structure": "a calculated one from the Open Quantum Materials Database"}, "values": {"refractive_index_at_long_wavelengths": 3.0, "electronic_permittivity": 9.03, "refractive_index_at_589_nm": 2.7, "abbe_number": null, "onset_of_direct_absorption_at_1_per_μm_eV": 1.65, "onset_above_band_gap_eV": 0.01, "onset_of_direct_absorption_at_10_per_μm_eV": 1.67, "direct_absorption_at_589_nm_per_μm": 31, "efficiency_of_an_ideal_solar_cell_0.5_μm_thick_by_direct_absorption_percent": 29.7}, "ground_state": {"method": "r²SCAN+rVV10", "program": "dft", "energy_above_hull_meV_per_atom": 92, "magnetic_order": "none"}, "notes_on_the_results": {"notes": ["Every transition is moved up by 0.33 eV, which makes the least direct gap 1.65 eV, as in HSE06. That is also its band gap, to within 0.02 eV.", "The transition across r²SCAN+rVV10's least direct gap, at a point near k = (0.74, 0.74, 0), is allowed: its Kane energy 2|p|²/m is 1.79 eV, as a mean over polarisations.", "Up to 9 eV, the mean ε₂, smoothed, has peaks of 11 at 1.9 eV, 8.0 at 3.3 eV, 9.0 at 5.4 eV and 8.1 at 7.0 eV.", "Light of 589 nm lies above the direct gap, so the index there is the real part of a complex one, which we haven't tested and which can change fast with the wavelength. The index doesn't rise from 656 nm to 486, where it is 3.48 and 2.42, so it has no Abbe number.", "Sunlight (AM1.5G) offers 24.6 mA/cm² above the band gap of 1.63 eV, of which a film 500 nm thick on a mirror, with no reflection at its front, absorbs 24.2. With only the radiative loss of a perfect absorber with that gap, a film's efficiency would be 29.7%."]}, "run_times": {"this_property": ["HSE06 single point with band energies (14 atoms, 4×4×4 k-mesh, bands at 1 k-point): 56 s on 16 vCPUs (AMD EPYC).", "r²SCAN+rVV10 single point with independent-particle optics, 2 runs (14 atoms, 4×4×4 k-mesh): 47 s (1 k-point for the optics, 43 empty bands) and 6.5 min (92 empty bands) on 4 vCPUs (Intel Xeon).", "Together these used 44 vCPU-minutes."]}}